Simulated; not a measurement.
{"formula": "MgTiO3", "space_group": "R-3", "property": "core-level binding energy in X-ray photoemission", "of": {"line": "Ti 2p3/2"}, "method": {"name": "HSE06 without the valence electrons' spin–orbit coupling, with a core electron taken out of one atom in a supercell of 80 atoms, and the valence electrons relaxed (ΔSCF)", "program": "dft", "known_error": "In our tests without moments, this calculation in HSE06 missed 25 measured lines of B to Ti by 0.45 eV on average, mostly on the low side."}, "notes": ["The hole leaves the supercell charged. The DFT code adds 0.50 eV for its periodic images, with the electrons' permittivity of 3.6 to 4.8 that it gives in r²SCAN.", "Counted from the valence band's top, an energy tells as much of that top as of the atom's charge, and a spectrum that is counted from the Fermi level would lie higher.", "The energies are the calculation's own, with no measured line to set their scale. In the supercell, the DFT code's search for a lower state of the electrons was off. Satellites, vibrations and surfaces are left out.", "The remaining notes are on the crystal's structure and ground state.", "In a wide-gap oxide of Ti, V, Nb, Ta, Mo or W, the gap in r²SCAN is typically 0 to 15% below the measured edge of absorption, by our tests."], "structure": {"cell": {"a": 5.054, "c": 13.879}, "sites": [["Mg", "6c", 0, 0, 0.1454], ["Ti", "6c", 0, 0, 0.356], ["O", "18f", 0.0177, 0.3717, 0.92]], "relaxed_in": "r²SCAN", "starting_structure": "a measured one from the Crystallography Open Database"}, "values": {"binding_energy_from_the_valence_band_top_eV": 454.84, "counted_from": "the valence band's top"}, "ground_state": {"method": "r²SCAN", "program": "dft", "energy_above_hull_meV_per_atom": 0, "magnetic_order": "none"}, "notes_on_the_results": {"notes": ["The same calculation in plain r²SCAN gives 457.70 eV. Part of that difference is the core's own, and alike in all of the element's crystals."]}, "run_times": {"this_property": ["HSE06 single point (10 atoms, 72 k-points): 9 s on 16 vCPUs (AMD EPYC).", "r²SCAN DFPT permittivity and Born charges with their ground state (10 atoms, 98 k-points, 98-point k-mesh for the density and further k-points of its own for the field's response): 7 s on 16 vCPUs (AMD EPYC).", "pydefect, image-charge correction: 2 s on 4 vCPUs (Intel Xeon).", "HSE06 ΔSCF core-level binding energy from a ground state and a spin-polarised core-hole run (80 atoms, 9 k-points): 30 min on 16 vCPUs (AMD EPYC).", "r²SCAN single point (10 atoms, 72 k-points): 5 s on 4 vCPUs (AMD EPYC).", "r²SCAN ΔSCF core-level binding energy from a ground state and a spin-polarised core-hole run (80 atoms, 9 k-points): 76 s on 16 vCPUs (AMD EPYC).", "Together these used 8.5 vCPU-hours."]}}